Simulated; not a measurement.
{"property": "capture of carriers at a defect's level", "host": "monoclinic HfO₂", "formula": "HfO2", "space_group": "P2_1/c", "defect": "C on a site of O next to S on a site of O", "symbol": "C_O–S_O", "level": "(-1/-2)", "lies_on": "site 1 of O's 2 kinds (4 Hf at a mean 2.20 Å in the crystal) and site 2 of O's 2 kinds (3 Hf at a mean 2.08 Å in the crystal)", "method": "Every value is calculated by DFT, and not measured, in our plane-wave PAW DFT code. Each is under its method's name: the screened hybrid HSE06; DD-r²SCAN, which is r²SCAN with a share of 1/ε∞ = 0.22 of unscreened exact exchange; the middle-range hybrid HISS; or plain r²SCAN, whose gap is too narrow. The cell has 144 sites, on r²SCAN's lattice, with one mean-value k-point and smooth cutoffs centred on 510 eV (HSE06 and HISS) and 540 eV (DD-r²SCAN and r²SCAN). Each charge's start came from a search of many sites, shapes and spins in r²SCAN and HSE06, on an earlier build. HSE06 relaxed those starts. To find two states that a downhill path joins, one charge's structure is then given the other charge and relaxed. Each method relaxed both states at those spins, and followed each along the line through the minima, with closed shells kept unpolarised. Lower electronic states were searched for at both minima's structures, and not at the other points. The points take a looser SCF tolerance than the default, which moved a test's energy by under 0.2 meV. Where the carrier leaves its orbital on the defect, the difference of the two curves is extended as a straight line. Levels have Kumagai and Oba's correction (Phys. Rev. B 89, 195205), and count from that method's own band edges. The ions beyond the cell are added, as a second vibration that a point charge displaces, to the relaxation energies, Huang–Rhys factors, light, barriers and cross-sections. Cross-sections follow Alkauskas, Yan and Van de Walle (Phys. Rev. B 90, 075202), on each method's anharmonic curves. All take HSE06's electron–phonon coupling with the bands within 26 meV of the edge, uncorrected for the cell's charge, and a point charge's Sommerfeld factor at HSE06's harmonic mean mass. That analysis is by our own code. There is no spin–orbit coupling, dispersion term, vibrational entropy or narrowing of the gap by vibrations.", "lab_check": {"result": "This kind missed most of the marks that were set before it was compared with measurements. Only its levels passed. The figures are HSE06's, mostly for Si, Ge and GaN, and no gate oxide or silicon nitride was checked.", "levels": "Passed in HSE06 and DD-r²SCAN, and missed in the other two. 55 of 57 were found, and missed by 0.13 eV on average (10% of the gap), and by up to 0.67. DD-r²SCAN's missed by 0.13, HISS's by 0.18 and r²SCAN's by 0.28. Differences within a host missed by 0.14 eV, which is 90% of their mean size, though those over 0.2 eV had the right sign in 93% of pairs. The only three in oxides (Ga₂O₃ and ZnO) were all about 0.4 eV too shallow (34 to 71% of their depth). HSE06's gaps of GaN and AlN are 8% too narrow, and the other hybrids' 5 to 16% too wide. Oxides' gaps may be further off.", "relaxation_energies": "Missed. 20 were too large by 0.17 eV on average (53% of the measured mean), as an offset and not a factor, and the other hybrids' were larger still. In GaN about 0.07 eV of that comes from how the measured ones are defined. Changes within a host were good to 28%, and those over 0.1 eV had the right sign in 96% of pairs. Ten phonon energies were 37% too low, largely as they leave out the ions beyond the cell.", "light": "Missed. All 16 energies were too low, by 0.45 eV on average (17%; DD-r²SCAN's missed by 12% and HISS's by 11%) and by up to 1.3 in ZnO, though changes over 0.2 eV within a host all had the right sign. Ten widths in GaN were within 11% on average, but their order was unreliable.", "cross_sections": "Missed badly. 30 of 44 got a value. The 16 that release under three times their relaxation energy were off by a median factor of 10, and by up to 10⁵. The other 14 were off by a median factor of about 6,000, and by up to 10¹⁰ or more, nearly all too low, as were all 7 at attractive centres.", "barriers": "Missed. The cross-sections' own had a value for only 11, which missed by 0.02 eV on average, or as much as their size. Of the 16 classical barriers on the curves, 8 were under 0.1 eV, and the rest were 0.12 to 2.3 eV. So a high barrier or a small cross-section here doesn't show that the real capture is slow."}, "known_error": "A random sample, of 69 levels of 25 defects, was repeated in HSE06 in a cell about twice as large, at one k-point. In gaps over 2 eV the levels moved by 0.3% of the gap on average, the relaxation energies by 1.5% of their mean and the barriers by 5% of theirs. In narrower gaps those were 1.3%, 7% and 27%, the last mostly in a few cases. Cross-sections typically moved under twofold, but at worst by over 10⁵ (in Ge). By the later, fuller set of those repeats, about one in nine distances between the minima, and one in seven Huang–Rhys factors, moved by 10% or more. Searching 26 crossings in all coordinates changed their barriers by about 20% of their mean, and lowered 5 by over 0.1 eV. In a small cell, VASP's HSE06 repeated 172 sums of the two relaxation energies to 0.3% of their mean in the wider gaps, and to 0.5% in the narrower. In one more it ended in another electronic state, and was 55% higher. A barrier that rests on an extended curve is rough. Searching 61 defects again, with three times the random moves, found a lower state at 7 of their 183 stable charges (4%).", "definitions": "Q is the mass-weighted distance along the straight line from the higher charge's minimum (x = 0) to the lower's (x = 1). A charge's relaxation energy is its energy at the other's structure above its own minimum. Its phonon energy is from the cell's curvature along Q about that minimum, and its Huang–Rhys factor counts the phonons in its relaxation. A barrier on the curves is the least classical energy at which the two states meet, with the carrier at its band's edge. Tunnelling or a crossing off the line can make a real activation energy far lower, and a repulsive centre's field adds to it. Marcus's is (released − λ)²/4λ, for the mean relaxation energy λ, where the two are within twofold. A capture is inverted if it releases more than the final charge's relaxation energy. Light's energies are vertical ones, between the level and that band's edge. They're given where they lie in the gap and both charges keep the carrier on the defect, and don't show that it glows. A width is at half height, for a Gaussian. It takes one vibration along the line for all those in the cell, and so is narrower than they would give wherever soft and stiff ones both take part. A cross-section is for direct capture by many phonons alone, into one final structure, and is the coefficient over √(3kT/m), with the density-of-states mass. It leaves out capture through excited or hydrogen-like states, other vibrations, Auger capture and light, so a real one can be far larger. The carrier is taken to be in its band, though many oxides trap holes by themselves. A host's atom between the sites, with an empty site beside it, has sometimes just swung aside by about 1 Å, with its bonds whole. A small v is a vacancy.", "notes_with_values_in_HSE06_unless_they_name_another_method": ["In this host HSE06 traps a hole with no defect, about 0.11 eV from its band's edge. So a defect binds one only by as much as its level is deeper than that.", "Some of these results are doubtful; see the notes after them."], "band_gap_eV": {"HSE06": 5.72, "DD-r²SCAN": 6.58, "HISS": 6.58, "r²SCAN": 4.59}, "level_above_valence_band_eV": {"HSE06": 2.99, "DD-r²SCAN": 3.53, "HISS": 3.69, "r²SCAN": 2.27}, "distance_between_the_minima_u½Å": {"HSE06": 2.65, "DD-r²SCAN": 2.66, "HISS": 2.74, "r²SCAN": 2.5}, "longest_move_of_an_atom_Å": {"HSE06": 0.14, "DD-r²SCAN": 0.13, "HISS": 0.14, "r²SCAN": 0.13}, "part_of_each_relaxation_energy_from_ions_beyond_the_cell_eV": 0.28, "states": [{"charge": -1, "net_spin_μB": 1, "structure_in_HSE06": "One C lies on a 4-fold site of O, with 4 Hf at 2.17 to 2.28 Å and 4 O at 2.53 to 2.74 Å. One S lies 0.72 Å from a 3-fold site of O, with 4 Hf at 2.37 to 3.03 Å and 8 O at 2.68 to 3.02 Å. Those two atoms are 3.46 Å apart. Only an atom's twelve nearest neighbours are counted, and others may be as near as the last.", "relaxation_energy_eV": {"HSE06": 0.96, "DD-r²SCAN": 0.99, "HISS": 1.04, "r²SCAN": 0.89}, "phonon_energy_meV": {"HSE06": 28, "DD-r²SCAN": 29, "HISS": 29, "r²SCAN": 28}, "Huang_Rhys_factor": {"HSE06": 27.0, "DD-r²SCAN": 28.0, "HISS": 30.0, "r²SCAN": 25.0}}, {"charge": -2, "net_spin_μB": 0, "structure_in_HSE06": "One C lies on a 4-fold site of O, with 4 Hf at 2.09 to 2.16 Å and 2 O at 2.61 to 2.69 Å. One S lies 0.74 Å from a 3-fold site of O, with 4 Hf at 2.37 to 3.02 Å and 8 O at 2.68 to 3.04 Å. Those two atoms are 3.51 Å apart. Only an atom's twelve nearest neighbours are counted, and others may be as near as the last.", "relaxation_energy_eV": {"HSE06": 0.98, "DD-r²SCAN": 1.01, "HISS": 1.05, "r²SCAN": 0.92}, "phonon_energy_meV": {"HSE06": 29, "DD-r²SCAN": 30, "HISS": 30, "r²SCAN": 30}, "Huang_Rhys_factor": {"HSE06": 27.0, "DD-r²SCAN": 28.0, "HISS": 29.0, "r²SCAN": 25.0}}], "electron_capture": {"reaction": "C_O–S_O(-1) + e⁻ → C_O–S_O(-2)", "centre": "repulsive", "energy_released_eV": {"HSE06": 2.73, "DD-r²SCAN": 3.05, "HISS": 2.88, "r²SCAN": 2.31}, "Marcus's_barrier_eV": {"HSE06": 0.8, "DD-r²SCAN": 1.05, "HISS": 0.81, "r²SCAN": 0.55}, "emitted_light_eV": {"HSE06": 1.75, "DD-r²SCAN": 2.04, "HISS": 1.83, "r²SCAN": 1.4}, "its_width_at_0_K_eV": {"HSE06": 0.49, "DD-r²SCAN": 0.5, "HISS": 0.5, "r²SCAN": 0.48}, "absorbed_light_that_frees_the_carrier_eV": {"HSE06": 3.68, "DD-r²SCAN": 4.04, "HISS": 3.92, "r²SCAN": 3.2}, "direct_multiphonon_cross_section_at_300_K_cm²": {"HSE06": "under 1e-24", "DD-r²SCAN": "under 1e-24", "HISS": "under 1e-24", "r²SCAN": 2.9e-23}, "in_HSE06": {"coupling_eV_per_u½Å": 0.005, "coupling_taken_at": "C_O–S_O(-2)", "Sommerfeld_factor_at_300_K": 0.009}}, "hole_capture": {"reaction": "C_O–S_O(-2) + h⁺ → C_O–S_O(-1)", "centre": "attractive", "energy_released_eV": {"HSE06": 2.99, "DD-r²SCAN": 3.53, "HISS": 3.69, "r²SCAN": 2.27}, "barrier_rests_on_an_extended_curve_in": "HSE06, DD-r²SCAN, HISS and r²SCAN", "Marcus's_barrier_eV": {"HSE06": 1.06, "DD-r²SCAN": 1.6, "HISS": 1.69, "r²SCAN": 0.52}, "emitted_light_eV": {"HSE06": 2.04, "DD-r²SCAN": 2.54, "HISS": 2.66, "r²SCAN": 1.38}, "its_width_at_0_K_eV": {"HSE06": 0.48, "DD-r²SCAN": 0.49, "HISS": 0.5, "r²SCAN": 0.47}, "absorbed_light_that_frees_the_carrier_eV": {"HSE06": 3.97, "DD-r²SCAN": 4.54, "HISS": 4.74, "r²SCAN": 3.19}, "doubts_on_the_cross_section": "In HSE06 the capture releases over three times its relaxation energy, where one vibration gives far too little, and other routes usually take over. The coupling along the line is very weak, as it is where symmetry forbids it, so other vibrations, or a band just past the edge, may carry the capture. An attractive centre often captures much faster through its hydrogen-like states.", "direct_multiphonon_cross_section_at_300_K_cm²": {"HSE06": "under 1e-24", "DD-r²SCAN": "under 1e-24", "HISS": "under 1e-24", "r²SCAN": 1.5e-20}, "in_HSE06": {"coupling_eV_per_u½Å": 0.0023, "coupling_taken_at": "C_O–S_O(-1)", "Sommerfeld_factor_at_300_K": 30.0}}, "agreement_between_methods": {"the_level_lies": {"in the gap's upper half": "HSE06, DD-r²SCAN and HISS", "in the gap's lower half": "r²SCAN"}, "the_lower_barrier_on_the_curves_is": {"the electron's": "HSE06, DD-r²SCAN, HISS and r²SCAN"}, "the_electron's_capture_is": {"inverted": "HSE06, DD-r²SCAN, HISS and r²SCAN"}, "the_hole's_capture_is": {"inverted": "HSE06, DD-r²SCAN, HISS and r²SCAN"}, "range_of_λ_among_the_hybrids_as_percent_of_its_mean": 7}, "atoms_in_HSE06": {"orbital_that_takes_the_carrier": "By Löwdin's projections at x = 0.5 and one k-point, which can make like atoms differ, it has 51% on C1 (mostly p), 10% on Hf4 (mostly d), 8% on Hf2 (mostly d) and 6% on Hf1 (mostly d), and 2% on the half of the atoms that is furthest from the defect.", "bonds_and_near_distances_that_change_most_Å_from_-1_to_-2": ["Hf4–C1 2.285 → 2.164", "Hf1–O2 2.190 → 2.272", "Hf1–C1 2.165 → 2.093", "Hf2–C1 2.168 → 2.103", "Hf2–O8 2.172 → 2.233", "Hf3–O7 2.137 → 2.197"], "columns": "atom | place at x = 0, in Å from the defect's middle | move to x = 1, in Å | moments at x = 0 and 1, in μB | Bader charges likewise", "nearest_atoms": ["C1 | -1.51 0.40 0.74 | -0.04 0.04 -0.04 | 0.52 0.00 | -1.61 -1.97", "S1 | 1.51 -0.40 -0.74 | 0.02 -0.01 0.00 | 0.00 0.00 | -1.17 -1.18", "Hf1 | -0.73 -1.20 -0.49 | 0.00 0.08 0.06 | 0.04 0.00 | 2.56 2.51", "Hf2 | -0.92 1.95 2.14 | 0.00 -0.08 -0.04 | 0.08 0.00 | 2.65 2.62", "Hf3 | -3.11 -0.65 1.79 | 0.02 0.04 -0.08 | 0.03 0.00 | 2.65 2.61", "Hf4 | -2.65 1.51 -0.90 | 0.01 -0.04 0.04 | 0.12 0.00 | 2.69 2.63", "Hf5 | 2.58 1.71 -0.98 | 0.00 0.00 0.00 | 0.00 0.00 | 2.66 2.66", "O1 | -3.84 -0.01 -0.17 | -0.13 0.04 -0.01 | 0.06 0.00 | -1.35 -1.36", "O2 | 0.54 -2.88 -1.10 | 0.01 0.00 0.00 | 0.00 0.00 | -1.35 -1.35", "O3 | 3.56 0.50 0.76 | 0.01 0.00 0.00 | 0.00 0.00 | -1.41 -1.41", "O4 | -2.05 3.04 0.51 | 0.00 0.03 -0.01 | 0.01 0.00 | -1.41 -1.41", "O5 | -1.99 0.38 3.42 | -0.01 0.01 0.00 | 0.01 0.00 | -1.40 -1.40", "O6 | -1.15 0.34 -1.97 | 0.03 0.02 -0.03 | 0.01 0.00 | -1.40 -1.40", "O7 | -2.45 -2.15 3.16 | 0.01 0.01 -0.01 | 0.00 0.00 | -1.41 -1.41", "O8 | -0.15 2.58 4.07 | 0.01 -0.01 0.01 | 0.00 0.00 | -1.36 -1.37"]}, "curves_in_HSE06": {"columns": "x | Q in u½Å | the cell's energy in eV above its own minimum, of C_O–S_O(-1) | of C_O–S_O(-2). Brackets mark a point that the curve leaves out, as one charge's electrons are changing their state there or before it, and a dash one that wasn't obtained.", "points": ["-1.99 | -5.28 | 2.596 | 5.694", "-1.46 | -3.86 | 1.397 | 3.953", "-0.95 | -2.52 | 0.598 | 2.547", "-0.46 | -1.21 | 0.139 | 1.451", "0.00 | 0.00 | 0.000 | 0.697", "0.25 | 0.66 | 0.042 | 0.396", "0.50 | 1.33 | 0.168 | 0.178", "0.75 | 1.99 | 0.378 | 0.045", "1.00 | 2.65 | 0.671 | 0.000", "1.44 | 3.82 | 1.389 | 0.145", "1.90 | 5.03 | (2.378) | 0.607", "2.36 | 6.24 | – | 1.408", "2.83 | 7.49 | – | 2.609"]}, "host_crystal": {"primitive_cell_Å": ["5.1136 0.0000 -0.0068", "0.0000 5.1816 0.0000", "-0.8647 0.0000 5.2237"], "supercell_matrix": [[-1, 2, -1], [1, 2, 1], [2, -1, -1]], "nearest_image_Å": 12.4, "means_over_directions_in_r²SCAN": {"optical_permittivity": 4.55, "static_permittivity": 17.6, "mean_longitudinal_optical_phonon_meV": 83}, "masses_of_one_band_and_valley_in_HSE06": {"electron": {"density_of_states": 1.6, "harmonic_mean": 1.3}, "hole": {"density_of_states": 3.1, "harmonic_mean": 2.7}}}, "notes_on_the_results": {"notes_with_values_in_HSE06_unless_they_name_another_method": ["This C_O–S_O(-1) lies 0.44 eV above the lowest that was found at that charge, and so is metastable. The level between the two charges' lowest states is at 3.43 eV from the valence band's edge.", "C_O–S_O(-1) is never the lowest charge (a negative U), by at least 0.42 eV: 0 and -2 are equal at 3.85 eV from the valence band's edge."]}, "run_times": ["HSE06 relaxation and search for lower electronic states in our DFT code, 4 runs (144 atoms): 32 to 47 s each on one H100.", "HSE06 in our DFT code: both charges' relaxations, the points of both curves, and the searches for lower electronic states (144 atoms): 312 s on one H100.", "HSE06 relaxation of the perfect supercell, and band edges in the primitive cell, in our DFT code (144 atoms): 19 s on one H200.", "HSE06 electron–phonon couplings with the band edges in our DFT code (144 atoms): 180 s on one H100.", "DD-r²SCAN in our DFT code: both charges' relaxations, the points of both curves, and the searches for lower electronic states (144 atoms): 488 s on one H100.", "DD-r²SCAN relaxation of the perfect supercell, and band edges in the primitive cell, in our DFT code (144 atoms): 17 s on one H200.", "HISS in our DFT code: both charges' relaxations, the points of both curves, and the searches for lower electronic states (144 atoms): 440 s on one H100.", "HISS relaxation of the perfect supercell, and band edges in the primitive cell, in our DFT code (144 atoms): 49 s on one H200.", "r²SCAN in our DFT code: both charges' relaxations, the points of both curves, and the searches for lower electronic states (144 atoms): 1,491 s on 32 vCPUs (AMD EPYC 9755).", "r²SCAN relaxation of the perfect supercell, and band edges in the primitive cell, in our DFT code (144 atoms): 20 s on 32 vCPUs (AMD EPYC)."]}